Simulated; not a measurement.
{"formula": "MgHgS2", "space_group": "P-4m2", "property": "effective masses", "method": {"name": "r²SCAN without spin–orbit coupling or phonons, as the bare bands' conductivity masses, averaged over each edge's carriers at 300 K", "program": "The DFT code and BoltzTraP2 26.3.1", "known_error": "In our tests against HSE06 with spin–orbit coupling, r²SCAN's mean masses were 8% off for the electrons of 12 semiconductors and 13% off for the holes of nine, which were mostly too light."}, "notes": ["A carrier's mass is the harmonic mean over directions.", "The distance to the next band is the least at one k-point, among the states within 0.1 eV of the edge.", "Spin–orbit coupling splits a degenerate valence top, and can make the holes' density-of-states mass lighter.", "The remaining notes are on the crystal's structure and ground state.", "The gap in r²SCAN is typically 20 to 30% too narrow, by our tests."], "values": {"electron_mass_mₑ": 0.2, "electron_masses_by_direction_mₑ": {"in the ab plane": 0.18, "along c": 0.22}, "electron_density_of_states_mass_mₑ": 0.19, "effective_density_of_conduction_states_at_300_K_per_cm3": 2.1e+18, "conduction_bottom_at": "Γ", "distance_to_the_next_conduction_band_eV": 2.63, "hole_mass_mₑ": 1.0, "hole_masses_by_direction_mₑ": {"in the ab plane": 0.92, "along c": 1.3}, "hole_density_of_states_mass_mₑ": 1.8, "effective_density_of_valence_states_at_300_K_per_cm3": 6.1e+19, "valence_top_at": "Γ", "distance_to_the_next_valence_band_eV": 0.0}, "structure": {"cell": {"a": 4.121, "c": 5.711}, "sites": [["Mg", "1a", 0, 0, 0], ["Hg", "1c", 0.5, 0.5, 0.5], ["S", "2g", 0, 0.5, 0.233]], "relaxed_in": "r²SCAN", "starting_structure": "a calculated one, made by putting other elements into a structure from the Materials Project or the Crystallography Open Database and relaxing it with the learned potential PET-OMat"}, "ground_state": {"method": "r²SCAN", "program": "dft", "energy_above_hull_meV_per_atom": 37, "magnetic_order": "none"}, "notes_on_the_results": {"notes": ["Two bands meet at the valence top."]}, "run_times": {"this_property": ["r²SCAN single point with band energies, 6 runs (4 atoms, 96 k-points): from 7 s (bands at 60 k-points) to 10 s (bands at 320 k-points) on 4 vCPUs (AMD EPYC), summing to 51 s.", "BoltzTraP2, band interpolation and Boltzmann transport (4 atoms, 4 bands, 549 irreducible k-points): 28 s on 4 vCPUs (Intel Xeon).", "Together these used 5.3 vCPU-minutes."]}}